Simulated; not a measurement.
{"defect": "a vacancy of O", "place": "2.1 Å from the electrode's outer plane at interface 2", "stack": "amorphous Al₂O₃ between TaN(001) electrodes", "series": ["A vacancy of O, in a stack of amorphous Al₂O₃ between TaN(001) electrodes, by its depth", "A vacancy of O at the interface, for amorphous Al₂O₃ between electrodes, by the electrode"], "model": "The clean cell has 315 atoms and an area of 126 Å², with sides of 11.2 and 11.2 Å. It repeats the electrode and the oxide with no vacuum, so it's a shorted capacitor with two interfaces, whose outer planes of metal are 17.7 Å apart. The electrode is 5 atomic planes of stoichiometric rock-salt TaN(001). It has r²SCAN's lattice. The oxide has its exact formula, with no further oxygen for the electrode. So thin a glass lies partly in layers along the electrodes. The learned potential PET-MAD melted the oxide and cooled it over 19 ps to its bulk's density, with springs that kept the electrode whole and the layers from mixing. r²SCAN took one of 2 such stacks, in which less space charge was frozen than in the lowest, tried 14 local disturbances on it (none of the last round lowered it by over 0.06 eV), and relaxed its atoms and period. It is one model, and a real interface has many structures. A barrier comes from a straight line through the oxide's inner potentials, extended towards the metal, though in a glass they can bend. ", "method": "Plane-wave PAW DFT, with waves that fade out about a cutoff of 510 eV and end at 561, a shifted 2×2×1 k-mesh and 0.2 eV of Gaussian smearing, extrapolated to none. The meta-GGA r²SCAN relaxed all the atoms. The screened hybrid HSE06, the meta-GGA LAK and the GGA PBEsol are single points on its structures. Each functional's last run had a search for lower electronic states, and a free spin unless a note says otherwise. A hybrid gives the oxide the widest gap of these, and is the least suited to the metal. The learned potential PET-MAD relaxed 19 starts at this site. r²SCAN relaxed 3 of the resulting forms. Before r²SCAN's lowest form was chosen, another learned potential relaxed 64 distortions of the best so far, and r²SCAN relaxed 1 of the new forms that it gave. The lattice is the clean stack's. Every formation energy includes r²SCAN's step to a 4×4×1 mesh, which is +0.02 eV. The oxide's band edges are its bulk's in the same functional, lined up by the potential at its inner atoms. A glass's lie in the tails of its bands. The cell is neutral, so any charge on the defect comes from the electrodes, whose Fermi level sets it. Every value is for this cell's 8.0 × 10¹³ defects per cm², with no correction to a lone defect. Inside the oxide that density favours smaller charges, lowers a positive defect's levels and raises a negative one's. No value has vibrations or temperature.", "known_errors": "Against 10 measured barriers for electrons, in stacks with stoichiometric interfaces, HSE06 was 1.34 eV off on average (42% of their size), mostly too low. That failed our check, as it did no better between like cases than predicting no change. Against 8 measured barriers for electrons, in stacks with oxidised interfaces, HSE06 was 0.80 eV off on average (25% of their size), mostly too low. That failed our check, as it did no better between like cases than predicting no change. A defect's shift of the barrier had the measured sign in 9 of 9 cases in HSE06, as a median over sites, though 7 of those medians were under 0.1 eV. No formation energy or size of a shift was checked. Where this model's barriers differ from a real gate's, a defect inside the oxide can take another charge there, and its energy differs by about its charge times that. In r²SCAN, doubling the cell's area (at one k-point) lowered the formation energies of charged defects inside the oxide by 0.07 to 0.21 eV in HfO₂ (four cases, averaging 3.5% of their mean size) and by 0.4 to 0.5 eV in SiO₂ (three, 23%). It moved two in amorphous Al₂O₃ by −0.1 and +0.7 eV, the second of which had rebuilt the small cell's glass, and two at an interface by up to 0.06 eV. A harder search, from other random starts, agreed within 0.02 eV in 22 of 23 sampled cases, and lowered one O vacancy in a glass by 1.4 eV (23%). Both used only PET-MAD. Further starts from another learned potential lowered 5 of 50 cases by over 0.1 eV, by a median of 0.4 eV (19%) and up to 4.8, and the method says whether this case had those. No search annealed, so a lower form can still be missed, above all in a glass.", "notes": ["In r²SCAN N17 has left its own site and taken the O's, so the values include that move, and the vacancy is no longer at the place given.", "The barrier's shift is this form's, and not the defect's in general. In r²SCAN another form, in which no atom has left its site, is 2.17 eV higher, and at this cell's density shifts it by +0.05 eV instead of +0.29.", "The clean oxide has filled states of its own in its gap, 1.7 eV under the Fermi level in r²SCAN."], "conventions": "A formation energy exchanges atoms with O₂ molecules. Edges and peaks count from the Fermi level, and the near atoms' places from the defect, with z rising through the oxide from interface 1 to 2. The barrier runs from the Fermi level to the oxide's conduction edge. The bands' shift fades towards a far electrode because the two are shorted. The barrier's shift follows that of the bands back to the nearer interface, and a positive one raises the electrode's effective work function. A peak is one in the density of Kohn–Sham states on the oxide's atoms near the defect, between −5 and +2.8 eV, and isn't a charge transition level. An orbital of both spins that lay wholly on those atoms would count as two states. The energy of moving this site's O atom elsewhere is the vacancy's formation energy plus that of the O in its new place, in a separate cell with r²SCAN's structure, so the two don't interact. An O that is added at the interface often takes another's site and pushes that one along it or into the oxide, so its energy depends on this model's structure.", "the_site_in_the_clean_stack_in_r²SCAN": [{"atom": "O258", "bonds_angstrom": ["Al 1.79", "Al 1.89", "Al 2.05", "Ta 2.33"], "bader_charge": -1.69}], "formation_energy_eV": {"HSE06": 4.26, "LAK": 3.98, "r²SCAN": 4.47, "PBEsol": 4.53}, "moving_its_O_to_the_nearer_interface_eV": {"HSE06": -1.05, "LAK": -1.53, "r²SCAN": -1.09, "PBEsol": -0.68}, "shift_of_that_barrier_eV": {"HSE06": 0.3, "LAK": 0.3, "r²SCAN": 0.29, "PBEsol": 0.26}, "agreement_of_the_functionals": {"formation_energy": "the same sign in all, with a spread of 0.55 eV, or 13% of its mean size", "shift_of_the_barrier": "the same sign in all, with a spread of 0.04 eV, or 14% of its mean size"}, "relaxed_structure": {"r²SCAN": {"bonds_angstrom": {"Al219": {"O198": 1.78, "O134": 1.79, "N17": 1.81, "O180": 1.86}, "Al240": {"O272": 1.88, "N17": 1.88, "O289": 1.93, "O195": 1.96, "N23": 2.09}, "Al158": {"O236": 1.76, "O296": 1.82, "N17": 1.97, "Ta21": 2.88, "Ta20": 2.98}, "Ta24": {"N17": 2.08, "N16": 2.19, "N46": 2.19, "N23": 2.3, "N4": 2.35}}, "distances_across_the_vacancy_angstrom": {"Al219–Al240": {"now": 2.89, "clean": 2.94}, "Al158–Ta24": {"now": 2.79, "clean": 3.11}, "Al219–Al158": {"now": 3.03, "clean": 3.13}, "Al240–Al158": {"now": 3.13, "clean": 3.2}, "Al240–Ta24": {"now": 3.13, "clean": 3.27}, "Al219–Ta24": {"now": 3.7, "clean": 3.85}}, "new_bonds_between_host_atoms_angstrom": {"N17–Al219": 1.81, "N17–Al240": 1.88}, "broken_bonds_angstrom": {"N17–Ta20": 3.69, "N17–Ta21": 4.54, "N17–Ta25": 3.61, "N17–Ta49": 4.66}, "largest_move_of_a_host_atom_angstrom": {"within 5 Å": 2.76, "beyond": 0.36}, "near_atoms_angstrom": {"N17": [0.03, -0.03, 0.09], "Al219": [0.75, -0.38, -1.53], "Al240": [-1.65, -0.88, 0.01], "Al158": [-0.25, 1.92, 0.18], "Ta24": [0.45, 0.05, 2.13], "O296": [-2.04, 1.59, 0.16], "O236": [0.32, 2.26, -1.46], "N23": [-1.73, 2.08], "O272": [-1.95, -0.87, -1.84], "O198": [0.9, -2.15, -1.69], "O180": [2.39, 0.48, -1.71], "O289": [-1.31, -2.77, 0.08], "O134": [0.15, 0.18, -3.12], "N4": [0.87, -2.26, 2.16], "O245": [3.06, -1.55, 0.15], "N16": [2.62, 0.29, 2.26], "O299": [2.51, 2.5, 0.13], "Ta20": [2.01, 2.38, 2.07], "O195": [-3.57, -1.28, 0.14], "N46": [0.3, -0.2, 4.3], "Ta21": [-0.35, 3.99, 2.18]}}}, "other_minima_without_the_electronic_search": {"r²SCAN": [{"eV_higher": 2.17}]}, "electrons": {"HSE06": {"oxide_edges_nearest_the_defect_in_the_clean_stack_eV": {"valence": -4.52}, "those_edges_as_the_layer_of_defects_shifts_them_eV": {"valence": -4.31, "conduction": 1.13}, "peaks_that_it_adds_in_that_gap": "none found", "bader_electrons_gained_by_the_electrode": 1.28, "bader_charges": {"Al219": 2.55, "Al240": 2.55, "Al158": 1.91, "Ta24": 1.74}, "their_changes_from_the_clean_stack": {"Al219": -0.02, "Al240": -0.01, "Al158": -0.58, "Ta24": -0.36}, "spin_on_the_near_atoms_muB": 0.0, "shift_of_the_oxide's_bands_eV_by_distance_from_that_interface": {"4 Å": 0.21, "7 Å": 0.23, "9 Å": 0.19, "11 Å": 0.15, "14 Å": 0.11}}, "LAK": {"oxide_edges_nearest_the_defect_in_the_clean_stack_eV": {"valence": -3.88, "conduction": 0.6}, "those_edges_as_the_layer_of_defects_shifts_them_eV": {"valence": -3.66, "conduction": 0.82}, "peaks_that_it_adds_in_that_gap": "none found", "bader_electrons_gained_by_the_electrode": 1.27, "bader_charges": {"Al219": 2.58, "Al240": 2.57, "Al158": 1.88, "Ta24": 1.78}, "their_changes_from_the_clean_stack": {"Al219": -0.02, "Al240": -0.01, "Al158": -0.63, "Ta24": -0.37}, "spin_on_the_near_atoms_muB": 0.0, "shift_of_the_oxide's_bands_eV_by_distance_from_that_interface": {"4 Å": 0.22, "7 Å": 0.23, "9 Å": 0.19, "11 Å": 0.15, "14 Å": 0.11}}, "r²SCAN": {"oxide_edges_nearest_the_defect_in_the_clean_stack_eV": {"valence": -3.72}, "those_edges_as_the_layer_of_defects_shifts_them_eV": {"valence": -3.52, "conduction": 0.86}, "peaks_that_it_adds_in_that_gap": "none found", "bader_electrons_gained_by_the_electrode": 1.3, "bader_charges": {"Al219": 2.56, "Al240": 2.56, "Al158": 1.91, "Ta24": 1.71}, "their_changes_from_the_clean_stack": {"Al219": -0.02, "Al240": -0.01, "Al158": -0.58, "Ta24": -0.35}, "spin_on_the_near_atoms_muB": 0.0, "shift_of_the_oxide's_bands_eV_by_distance_from_that_interface": {"4 Å": 0.21, "7 Å": 0.22, "9 Å": 0.18, "11 Å": 0.14, "14 Å": 0.1}}, "PBEsol": {"oxide_edges_nearest_the_defect_in_the_clean_stack_eV": {"valence": -3.32, "conduction": 0.3}, "those_edges_as_the_layer_of_defects_shifts_them_eV": {"valence": -3.13, "conduction": 0.49}, "peaks_that_it_adds_in_that_gap": "none found", "bader_electrons_gained_by_the_electrode": 1.24, "bader_charges": {"Al219": 2.5, "Al240": 2.5, "Al158": 1.87, "Ta24": 1.62}, "their_changes_from_the_clean_stack": {"Al219": -0.02, "Al240": -0.02, "Al158": -0.54, "Ta24": -0.33}, "spin_on_the_near_atoms_muB": 0.0, "shift_of_the_oxide's_bands_eV_by_distance_from_that_interface": {"4 Å": 0.19, "7 Å": 0.2, "9 Å": 0.16, "11 Å": 0.13, "14 Å": 0.09}}}, "run_times": ["search of the defect's forms with the learned potential PET-MAD, 3 runs (314 to 316 atoms): 385 to 685 s each on 16 vCPUs (AMD EPYC, Intel Xeon).", "relaxation with r²SCAN, 21 runs (314 to 316 atoms): 122 to 2,051 s each on 16 vCPUs (AMD EPYC, AMD EPYC 9755, AMD EPYC 9R45, Intel Xeon, Intel Xeon 6975P-C).", "single point with r²SCAN, 6 runs (314 to 316 atoms): 349 to 3,450 s each on 32 vCPUs (AMD EPYC, AMD EPYC 9755, Intel Xeon).", "relaxations with a learned potential, and not DFT, 3 runs (314 to 316 atoms): 14 to 17 s each on one shared H100.", "single point with r²SCAN, 2 runs (314 to 316 atoms): 21 s each on one H100.", "single point with HSE06 (315 atoms): 207 s on one H200.", "single point with HSE06, 3 runs (314 to 316 atoms): 207 to 342 s each on one H100.", "single point with LAK, 2 runs (315 to 316 atoms): 772 to 1,120 s each on 32 vCPUs (AMD EPYC, Intel Xeon).", "single point with LAK, 2 runs (314 to 316 atoms): 44 to 109 s each on one H100.", "single point with PBEsol, 2 runs (315 to 316 atoms): 414 to 1,700 s each on 32 vCPUs (AMD EPYC, Intel Xeon).", "single point with PBEsol, 2 runs (314 to 316 atoms): 32 to 36 s each on one H100.", "survey of an interstitial's places with the learned potential PET-MAD, 2 runs (316 atoms): 180 to 207 s each on 16 vCPUs (AMD EPYC, Intel Xeon).", "relaxation with r²SCAN (315 atoms): 25 s on one H100."]}